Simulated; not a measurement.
{"formula": "CdIn4P4Se", "space_group": "R3m", "property": "spin–orbit splittings at the band edges", "method": {"name": "r²SCAN with spin–orbit coupling", "program": "dft", "known_error": "In our tests on 11 semiconductors with no atom heavier than tellurium, r²SCAN's split-off energies were typically 5% under the measured ones (in Carrier and Wei, arXiv:cond-mat/0403409), while its gaps are usually too narrow, and its spin splittings have had only one test against measurement (Sakano et al., arXiv:1205.3005)."}, "notes": ["The bands, and so the gap, were made self-consistent with spin–orbit coupling, with no atom moved."], "caution": "The crystal's structure or ground state is in some doubt; see the notes after the results.", "structure": {"cell": {"a": 4.178, "c": 51.619}, "sites": [["Cd", "3a", 0, 0, 0], ["In", "3a", 0, 0, 0.1957], ["In", "3a", 0, 0, 0.3977], ["In", "3a", 0, 0, 0.5945], ["In", "3a", 0, 0, 0.7967], ["P", "3a", 0, 0, 0.0484], ["P", "3a", 0, 0, 0.2455], ["P", "3a", 0, 0, 0.4475], ["P", "3a", 0, 0, 0.8464], ["Se", "3a", 0, 0, 0.645]], "relaxed_in": "r²SCAN+rVV10", "starting_structure": "a calculated one, made by putting other elements into a structure from the Materials Project or the Crystallography Open Database and relaxing it with the learned potential PET-OMat"}, "values": {"r²SCAN_gap_without_the_coupling_eV": 0.92, "r²SCAN_gap_with_the_coupling_eV": 0.88, "valence_top_at": "Γ", "conduction_bottom_at": "Γ", "valence_spin_splitting_meV": 0, "valence_spin_splitting_coefficient_α_eV_Å": "under 0.05", "conduction_spin_splitting_meV": 0, "conduction_spin_splitting_coefficient_α_eV_Å": "under 0.05"}, "ground_state": {"method": "r²SCAN+rVV10", "program": "dft", "energy_above_hull_meV_per_atom": 11, "magnetic_order": "none"}, "notes_on_the_results": {"notes": ["Without the coupling, neither edge is a threefold level that lies clear of the other bands, so no split-off energy is given.", "Spins at the valence edge: the band's two branches lie within 1 meV of each other. Near Γ they have no splitting that is linear in k, or one with a coefficient under 0.05 eV Å.", "Spins at the conduction edge: the band's two branches lie within 1 meV of each other. Near Γ they have no splitting that is linear in k, or one with a coefficient under 0.05 eV Å.", "The remaining notes are on the crystal's structure and ground state.", "At its size, the gap in r²SCAN+rVV10 is typically 20 to 40% too narrow, by our tests, and can be under half the real one."]}, "run_times": {"this_property": ["r²SCAN single point, 2 runs (10 atoms): 6 s (49 k-points) and 12 s (196 k-points) on 4 vCPUs (AMD EPYC).", "r²SCAN single point with band energies, 2 runs (10 atoms, 121 k-points): 11 s (bands at 3 k-points) and 32 s (bands at 72 k-points) on 4 vCPUs (AMD EPYC).", "r²SCAN+SOC single point with band energies (10 atoms, 100 k-points, with a search for the band edges): 2.4 min on 16 vCPUs (AMD EPYC).", "Together these used 43 vCPU-minutes."]}}